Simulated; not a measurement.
{"formula": "RbLiY2O4", "space_group": "Cmcm", "property": "effective masses", "method": {"name": "r²SCAN without spin–orbit coupling or phonons, as the bare bands' conductivity masses, averaged over each edge's carriers at 300 K", "program": "The DFT code and BoltzTraP2 26.3.1", "known_error": "We have no test on bands as narrow as its holes', whose masses depend strongly on the functional, and whose real carriers often hop as small polarons, while in our tests the electrons' masses of 12 semiconductors were 8% off HSE06's."}, "notes": ["A carrier's mass is the harmonic mean over directions.", "The distance to the next band is the least at one k-point, among the states within 0.1 eV of the edge.", "Coordinates of k are in the reciprocal axes of the conventional cell.", "The remaining notes are on the crystal's structure and ground state.", "The gap in r²SCAN is typically 20 to 30% too narrow, by our tests."], "values": {"electron_mass_mₑ": 0.78, "electron_masses_by_direction_mₑ": {"along a": 0.45, "along b": 0.99, "along c": 1.6}, "electron_density_of_states_mass_mₑ": 0.87, "effective_density_of_conduction_states_at_300_K_per_cm3": 2e+19, "conduction_bottom_at": "zone-boundary point k = (0, 1, 0)", "distance_to_the_next_conduction_band_eV": 0.17, "hole_mass_mₑ": 4.4, "hole_masses_by_direction_mₑ": {"along c": 2.2, "along a": 5.7, "along b": 17}, "hole_density_of_states_mass_mₑ": 7.6, "effective_density_of_valence_states_at_300_K_per_cm3": 5.3e+20, "valence_top_at": "near k = (0, 1, 0.27)", "distance_to_the_next_valence_band_eV": 0.0}, "structure": {"cell": {"a": 3.454, "b": 11.624, "c": 11.605}, "sites": [["Rb", "4c", 0, 0.0996, 0.25], ["Li", "4c", 0, 0.8186, 0.25], ["Y", "8f", 0, 0.3653, 0.0586], ["O", "4a", 0, 0, 0], ["O", "4c", 0, 0.3986, 0.25], ["O", "8f", 0, 0.2506, 0.5999]], "relaxed_in": "r²SCAN", "starting_structure": "a calculated one from the Alexandria database"}, "ground_state": {"method": "r²SCAN", "program": "dft", "energy_above_hull_meV_per_atom": 0, "magnetic_order": "none"}, "run_times": {"this_property": ["r²SCAN single point with band energies, 6 runs (16 atoms, 48 k-points): from 5 s (bands at 189 k-points) to 12 s (bands at 320 k-points) on 16 vCPUs, summing to 54 s.", "r²SCAN single point with band energies (16 atoms, 48 k-points, bands at 1 k-point): 4 s on 4 vCPUs (AMD EPYC).", "BoltzTraP2, band interpolation and Boltzmann transport (16 atoms, 8 bands, 737 irreducible k-points): 22 s on 4 vCPUs (Intel Xeon).", "Together these used 16 vCPU-minutes."]}}